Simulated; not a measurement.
{"formula": "GdCu2O4", "space_group": "I4_1/a", "property": "a calculation that gave no result", "of": {"calculation": "a fit to the energies of spin orders", "settings": {"transition": "Néel"}}, "method": {"name": "a fit to the energies of spin orders, for the crystal as relaxed in r²SCAN", "program": "The DFT code for the ground state"}, "notes": ["The remaining notes are on the crystal's structure and ground state.", "r²SCAN can choose the wrong magnetic order, or give one to a crystal that really has none."], "caution": "The crystal's structure or ground state is in some doubt; see the notes after the results.", "structure": {"origin_choice": 2, "cell": {"a": 5.692, "c": 9.613}, "sites": [["Gd", "4a", 0, 0.25, 0.125], ["Cu", "8d", 0, 0, 0.5], ["O", "16f", 0.145, 0.0365, 0.3238]], "relaxed_in": "r²SCAN", "starting_structure": "a calculated one from the Alexandria database"}, "ground_state": {"method": "r²SCAN", "program": "dft", "energy_above_hull_meV_per_atom": 0, "magnetic_order": "antiferromagnetic", "kind_of_order_is_decided_in_this_method": false}, "notes_on_the_results": {"notes": ["Like atoms have unlike moments in this crystal, so its orders don't differ by their spins' directions alone.", "The remaining notes are on the crystal's structure and ground state.", "The magnetic order is undecided, since the runs disagree on how the lowest states rank.", "In its magnetic order, a distortion strains the crystal by up to 1.7% and shifts atoms by up to 0.05 Å, which is averaged out in the structure that is given.", "Without a U, the gap in r²SCAN of a compound with moments on an open d shell can be several times too narrow."]}}